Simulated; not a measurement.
{"series": "Guests put into the same voids of amorphous TiN, in which only the guest changes", "guest": "P", "host": "amorphous TiN", "what": "One extra P atom, put in turn into each cell's roomiest void and the roomiest that lies 4.5 Å or more from that, and the lowest way that was found out of the place in which it comes to rest. That can be the site of a host atom, which it has pushed away. These are single hops, often uphill or with neighbours moving too, and not a path across the film.", "method": "Plane-wave PAW DFT in our DFT code, in neutral cells at the host's own lattice, with a Gaussian smearing of 0.1 eV and no vibrational terms. r²SCAN relaxed the atoms to about 0.025 eV/Å, and ran climbing-image elastic bands to 0.06, at the one k-point (¼, ¼, ¼) and without the program's default test that a top has only one unstable direction. Its energies are single points with a search for lower electronic states, on a shifted 2×2×2 mesh, with a smooth cutoff centred on 510 eV, and are extrapolated to no smearing. PBEsol and RPBE have the same structures, scaled to the host's volume in that functional, with no relaxation or search of their own, so a very low barrier can come out negative. They start from r²SCAN's state, or for a foreign guest from V to Ni afresh, with a moment on it.", "search": "The learned potential PET-MAD-S 1.6 let the guest fall, up to six times, to any lower state that it found within 2 Å or behind a barrier under 0.3 eV. It then pulled it in up to 16 directions until it rested in a well 2 Å or more away, and relaxed up to six of those paths. r²SCAN ran up to four of the lowest. From r²SCAN's start, another learned potential then made bands to up to 32 points around the guest, and r²SCAN ran up to three of the lowest. Where r²SCAN met a lower start, both searches proposed again from there, for up to six rounds in all. r²SCAN's lowest band from the last start that moves the guest 1.8 Å or more is given, with any that ends in a well preferred.", "definitions": "The solution energy is the cell's with the guest, less the host's and that of an atom of the guest's element. Where the host relaxed to a lower state once the guest was taken out, that state is the reference (host_settled_by_eV). The barrier is the path's top over its start, and the top over the element is the sum of those two. Any settling of the glass along the path counts in its top and end. An element's reference is its crystal, relaxed in each functional: black P, which swells by over 30% in RPBE. A rate is (kT/h) exp(−barrier/kT), with that prefactor assumed, for a guest that is already at the start. It ignores the hop back, and so is no rate of diffusion. Neighbours lie within 0.45 Å of the sum of the two covalent radii. Charges and volumes are Bader's, and are null where the program warned of unstable basins at or beside the guest, and for Be, whose charges proved erratic. Moments are Hirshfeld's, and in a host that is otherwise no magnet a small one on the cell alone may be an artefact. atoms_near lists those within 3.6 Å of the guest, by their x, y and z from it in Å. band is at the one k-point, and gives each image's distance of the guest from its start in Å, and its energy in eV. Of the other bands, an unfinished one was usually stopped as too high, so its top is no saddle, and one to no well ends under 0.05 eV below its top. band's_warnings are the program's own codes. estimated_change_at_a_relaxed_volume_eV comes from the pressures and the bulk modulus, and isn't included in any value.", "lab_check": "This missed its check. It rests on three loose measurements of Cu's activation energy, with a mark of 25% on average. The last probably includes the energy of solution, and our mean top over the element is 58% under it. We found no value that we could use for amorphous Ta–N, Ta–Si–N, Ti–Si–N, W–N or a carbide. In 32 scored cases in metallic glasses the same barrier was on average 53% off, and too low in all. So these single hops' barriers and rates shouldn't be taken for those of long-range diffusion. No solution energy was checked.", "known_errors": "Sites differ, so in nitrides and carbides a case's mean solution energy has a standard error of about 0.24 eV (34% of its typical size), and its mean barrier one of 0.23 eV (18%). In other hosts those are 0.16 eV (26%) and 0.18 eV (16%). A missed path leaves a barrier too high, and a missed site leaves a solution energy too high and usually its barrier too low. A settling of the glass that no run exposed counts as binding, and leaves a solution energy too low. The later rounds of the search lowered the first round's top by over 0.1 eV in 161 of 791 voids. In 5% of hops the motion across the top is chiefly the host's, so the barrier of the guest's own step may differ. In 15 cases, a search twice as hard from another seed moved 90 solution energies by a mean of 0.24 eV (31% of their mean size): 22 down and 14 up by over 0.1 eV, and at worst by 2.0. It moved 88 barriers by a mean of 0.29 eV (22% of their mean size): 22 down and 24 up by over 0.1 eV, and at worst by 2.5. It moved those 15 cases' mean barriers by a mean of 0.16 eV (12% of their mean size). Going from the one k-point to the mesh moved 1309 barriers of voids and vacancies by a mean of 0.05 eV (5% of their mean size), and a 3×3×3 mesh then moved 16 voids' barriers by a mean of 0.02 eV (1% of their mean size). VASP's r²SCAN, on the same structures, differed from 23 barriers by a mean of 0.005 eV (0.5% of their mean size). The test of a top's order left 13 voids' barriers unchanged, 12 of them in metallic glasses. Three more, in trial cells of nitrides, gave no comparison, as the repeat found a lower start. No larger cell was tried.", "the_host": {"cells": "2 periodic cells with no surface, chosen from four or five for a low energy and no strong Bragg peak, though so small a cell can be partly ordered or demixed. Learned potentials quenched them from the melt (PET-MAD-S 1.6 at about 700 and 2000 K/ps), with springs to keep hot anions from pairing. The learned PET-MAD-S 1.6 annealed each briefly and kept whichever of 340 or more local disturbances, swaps of unlike atoms among them, lowered it, and r²SCAN relaxed it to about zero stress. Such a glass can still settle further, and a deposited film can be more porous, less pure or crystalline.", "atoms_in_a_cell": {"N": 60, "Ti": 60}, "in_r²SCAN_without_spin": {"density_g_cm3": 4.77, "one_cell's_rough_bulk_modulus_GPa": 200, "states_at_the_Fermi_level_per_eV_and_atom": 0.4, "mean_Bader_charges_e": {"N": -1.73, "Ti": 1.73}}}, "over_the_voids": {"solution_energy_eV": {"count": 4, "mean": {"r²SCAN": -0.54, "PBEsol": -0.41, "RPBE": -0.24}, "r²SCAN's_range": [-2.24, 0.38], "r²SCAN's_standard_error": 0.6, "methods'_agreement_beyond_0.05_eV": {"on_each_member's_sign": {"agree": 4, "disagree": 0}, "on_each_pair's_order": {"agree": 5, "disagree": 1}}}, "barrier_eV": {"count": 4, "mean": {"r²SCAN": 1.84, "PBEsol": 1.72, "RPBE": 1.65}, "r²SCAN's_range": [0.41, 3.24], "r²SCAN's_standard_error": 0.59, "methods'_agreement_beyond_0.05_eV": {"on_each_member's_sign": {"agree": 4, "disagree": 0}, "on_each_pair's_order": {"agree": 6, "disagree": 0}}}, "top_over_the_element_eV": {"count": 4, "mean": {"r²SCAN": 1.3, "PBEsol": 1.31, "RPBE": 1.41}, "r²SCAN's_range": [-0.14, 2.36], "r²SCAN's_standard_error": 0.56, "methods'_agreement_beyond_0.05_eV": {"on_each_member's_sign": {"agree": 3, "disagree": 1}, "on_each_pair's_order": {"agree": 5, "disagree": 0, "too_close_to_tell": 1}}}}, "voids": [{"cell": 1, "took_the_site_of_a_host_atom": "N", "solution_energy_eV": {"r²SCAN": 0.38, "PBEsol": 0.42, "RPBE": 0.64}, "barrier_eV": {"r²SCAN": 1.6, "PBEsol": 1.66, "RPBE": 1.5}, "top_over_the_element_eV": {"r²SCAN": 1.98, "PBEsol": 2.08, "RPBE": 2.14}, "end_over_start_eV": {"r²SCAN": 0.75, "PBEsol": 0.73, "RPBE": 0.71}, "log10_of_the_hop's_rate_per_s": {"100 °C": {"r²SCAN": -8.7, "PBEsol": -9.5, "RPBE": -7.4, "spread": 2.1}, "400 °C": {"r²SCAN": 1.2, "PBEsol": 0.7, "RPBE": 1.9, "spread": 1.2}}, "in_r²SCAN": {"start's_distance_from_the_void_Å": 1.4, "at_the_start": {"neighbours": {"Ti": {"count": 6, "shortest_Å": 2.26, "mean_Å": 2.57}}, "charge_e": -1.31, "volume_Å³": 22.5, "moment_μB": 0.0, "atoms_near": "Ti -0.42 2.08 -0.77; Ti -0.33 1.00 2.19; N 0.84 -2.28 -0.31; Ti -0.37 -2.01 1.41; Ti -0.92 -1.95 -1.35; Ti -2.44 0.37 -1.25; N 0.43 2.63 1.16; Ti 2.35 1.38 1.06; N -2.20 -2.01 0.36; N -1.07 1.11 -2.66; N -2.26 2.38 -0.22; N 2.56 -0.22 -2.19; N -1.19 -0.88 3.07; N 1.27 0.62 3.23"}, "host_atoms_displaced_over_1_Å_at_the_start": {"N": 1}, "rise_in_the_cell's_pressure_on_insertion_GPa": 1.99, "estimated_change_at_a_relaxed_volume_eV": {"solution_energy": -0.08, "barrier": -0.1}, "at_the_top": {"neighbours": {"Ti": {"count": 3, "shortest_Å": 2.18, "mean_Å": 2.34}}, "charge_e": -1.29, "volume_Å³": 24.8, "moment_μB": 0.0, "atoms_near": "Ti -0.48 2.07 0.46; Ti -0.92 -2.12 -0.29; Ti -2.49 0.07 0.23; N 0.80 -2.40 0.86; N 2.65 -0.41 -1.05; N 0.42 -2.02 -2.29; Ti 2.49 1.66 -0.92; Ti 2.05 -2.33 -0.83; N 0.82 3.05 -0.68; N -2.16 -1.93 1.45; Ti -0.39 -2.12 2.50; N -2.32 2.07 1.15; Ti -0.68 -0.56 -3.24; N 0.47 2.44 2.26; N -2.77 -1.82 -0.97; N -1.55 2.63 -1.64; Ti -0.29 0.95 3.37"}, "moving_most_across_the_top": "the guest", "at_the_end": {"neighbours": {"Ti": {"count": 6, "shortest_Å": 2.29, "mean_Å": 2.57}}, "charge_e": -1.37, "volume_Å³": 21.6, "moment_μB": 0.0}, "jump_Å": 2.29, "neighbours_left_behind": 3, "other_atoms_that_moved_over_1_Å": ["N 1.9"], "band": [[0.0, 0.0], [0.1, 0.39], [0.2, 0.92], [0.2, 0.99], [0.6, 1.25], [1.2, 1.6], [1.9, 0.95], [2.3, 0.69]], "other_bands'_tops_eV": ["1.82", "1.89 (unfinished)", "2.05 (unfinished)", "2.17 (unfinished)"], "moved_with_spin": false, "rise_in_the_cell's_pressure_from_start_to_top_GPa": 1.04}}, {"cell": 1, "took_the_site_of_a_host_atom": "N", "doubts": ["Some of these results are doubtful; see the notes after them."], "solution_energy_eV": {"r²SCAN": 0.25, "PBEsol": 0.48, "RPBE": 0.38}, "barrier_eV": {"r²SCAN": 2.1, "PBEsol": 1.78, "RPBE": 1.81}, "top_over_the_element_eV": {"r²SCAN": 2.36, "PBEsol": 2.26, "RPBE": 2.18}, "end_over_start_eV": {"r²SCAN": 0.68, "PBEsol": 0.16, "RPBE": 0.56}, "log10_of_the_hop's_rate_per_s": {"100 °C": {"r²SCAN": -15.5, "PBEsol": -11.2, "RPBE": -11.5, "spread": 4.3}, "400 °C": {"r²SCAN": -2.6, "PBEsol": -0.2, "RPBE": -0.4, "spread": 2.4}}, "in_r²SCAN": {"start's_distance_from_the_void_Å": 1.9, "at_the_start": {"neighbours": {"Ti": {"count": 6, "shortest_Å": 2.37, "mean_Å": 2.46}}, "charge_e": -1.51, "volume_Å³": 21.3, "moment_μB": 0.0, "atoms_near": "Ti -0.57 -2.09 -0.96; Ti 0.80 1.40 1.78; Ti 2.12 -1.08 -0.40; Ti -1.39 0.56 -1.93; Ti -1.49 -0.89 1.80; Ti 1.14 1.81 -1.56; N 0.10 -0.27 2.99; N 2.57 0.32 1.56; N 1.54 2.58 0.35; N -2.09 -2.18 0.43; N 0.32 0.55 -3.01; N 2.79 0.53 -1.51; N -3.01 0.67 -0.90; N 1.38 -2.08 -2.03; N -1.67 -1.44 -2.43; N -0.90 2.58 -1.89; N -0.93 2.65 1.79; Ti 1.84 -1.29 2.53"}, "host_atoms_displaced_over_1_Å_at_the_start": {"N": 2}, "rise_in_the_cell's_pressure_on_insertion_GPa": 3.42, "estimated_change_at_a_relaxed_volume_eV": {"solution_energy": -0.23, "barrier": -0.04}, "at_the_top": {"neighbours": {"Ti": {"count": 5, "shortest_Å": 2.29, "mean_Å": 2.51}}, "charge_e": -1.29, "volume_Å³": 23.1, "moment_μB": 0.0, "atoms_near": "Ti -1.63 0.27 1.58; Ti -0.09 -0.63 -2.24; Ti 2.17 0.45 -0.93; N 0.60 1.40 -2.13; N 0.11 1.00 2.50; Ti 1.90 -0.05 1.96; Ti 0.80 2.47 1.08; N -2.75 -1.00 0.01; N 2.82 -0.94 0.40; N 2.66 1.58 0.97; N 1.04 -1.90 2.57; Ti -1.23 1.84 -2.55; N 1.80 -0.81 -2.75; Ti -1.95 -2.67 -0.84; Ti 1.99 -2.65 0.92; N -1.67 -1.33 2.71"}, "moving_most_across_the_top": "the guest", "at_the_end": {"neighbours": {"N": {"count": 1, "shortest_Å": 1.81, "mean_Å": 1.81}, "Ti": {"count": 8, "shortest_Å": 2.35, "mean_Å": 2.67}}, "charge_e": -0.49, "volume_Å³": 17.4, "moment_μB": 0.0}, "jump_Å": 2.63, "neighbours_left_behind": 3, "other_atoms_that_moved_over_1_Å": ["N 2.7", "Ti 1.2"], "band": [[0.0, 0.0], [0.0, 0.29], [0.0, 0.16], [0.2, 1.02], [0.7, 2.12], [1.4, 2.25], [2.2, 1.12], [2.8, 0.19], [3.0, -0.39], [3.0, 0.05], [2.6, 0.78]], "band's_warnings": ["neb_end_point"], "other_bands'_tops_eV": ["2.43", "2.79", "5.13 (unfinished)", "5.89 (unfinished)"], "moved_with_spin": false, "rise_in_the_cell's_pressure_from_start_to_top_GPa": 0.28}, "notes_on_the_results": {"doubts": ["Between its ends the band dips 0.4 eV below both, so the barrier isn't that of leaving the lowest state on the way."]}}, {"cell": 2, "solution_energy_eV": {"r²SCAN": -2.24, "PBEsol": -2.04, "RPBE": -1.78}, "barrier_eV": {"r²SCAN": 3.24, "PBEsol": 3.03, "RPBE": 2.92}, "top_over_the_element_eV": {"r²SCAN": 0.99, "PBEsol": 0.99, "RPBE": 1.14}, "end_over_start_eV": {"r²SCAN": 1.31, "PBEsol": 0.63, "RPBE": 1.21}, "log10_of_the_hop's_rate_per_s": {"100 °C": {"r²SCAN": -30.8, "PBEsol": -28.0, "RPBE": -26.5, "spread": 4.3}, "400 °C": {"r²SCAN": -11.1, "PBEsol": -9.5, "RPBE": -8.7, "spread": 2.4}}, "in_r²SCAN": {"start's_distance_from_the_void_Å": 1.2, "at_the_start": {"neighbours": {"Ti": {"count": 7, "shortest_Å": 2.46, "mean_Å": 2.67}}, "charge_e": -1.61, "volume_Å³": 24.4, "moment_μB": 0.0, "atoms_near": "Ti 1.08 -1.94 1.06; Ti 0.60 2.45 0.22; Ti -0.92 0.34 2.42; Ti 2.03 0.64 1.66; Ti 0.44 -2.20 -1.53; Ti -2.29 1.56 -0.14; Ti -0.60 0.01 -2.80; N 0.34 1.87 2.21; N -1.47 -1.74 -1.98; N -1.04 2.88 -0.70; N 3.31 0.46 0.11; N 1.07 -1.04 -3.01; N -2.60 1.24 1.75; N -0.27 -3.38 0.18; N 2.44 -2.30 -0.70; Ti 2.86 0.98 -1.64; Ti -3.12 -0.99 -1.25; N -3.00 -1.83 0.45; N 1.87 2.63 -1.52"}, "host_atoms_displaced_over_1_Å_at_the_start": {"N": 5, "Ti": 5}, "rise_in_the_cell's_pressure_on_insertion_GPa": 2.61, "estimated_change_at_a_relaxed_volume_eV": {"solution_energy": -0.13, "barrier": -0.16}, "at_the_top": {"neighbours": {"Ti": {"count": 6, "shortest_Å": 2.25, "mean_Å": 2.61}}, "charge_e": -1.36, "volume_Å³": 24.7, "moment_μB": 0.0, "atoms_near": "Ti 0.16 -1.26 -1.86; Ti 1.09 1.60 1.45; N -0.68 2.21 0.98; Ti -1.68 0.79 1.75; Ti -2.02 -1.59 0.34; Ti -0.77 2.63 -0.82; N 2.48 1.66 -0.10; Ti 1.67 1.58 -1.92; N -0.81 -2.80 -0.71; N 0.29 0.63 2.97; N 0.91 0.11 -3.08; N 1.88 -2.25 -1.54; Ti 3.40 0.01 -0.24; N -3.30 -0.19 0.85; Ti 1.01 -3.28 -0.11"}, "moving_most_across_the_top": "the guest", "at_the_end": {"neighbours": {"N": {"count": 1, "shortest_Å": 1.77, "mean_Å": 1.77}, "Ti": {"count": 6, "shortest_Å": 2.38, "mean_Å": 2.54}}, "charge_e": -0.5, "volume_Å³": 17.3, "moment_μB": 0.0}, "jump_Å": 3.68, "neighbours_left_behind": 5, "other_atoms_that_moved_over_1_Å": ["N 2.2", "N 1.5", "N 1.3", "N 1.1", "N 1.1"], "band": [[0.0, 0.0], [0.1, 1.21], [0.6, 1.92], [1.9, 3.24], [2.4, 3.14], [2.5, 2.15], [2.5, 2.16], [3.2, 2.22], [3.3, 1.12], [3.8, 1.32], [3.7, 1.4]], "band's_warnings": ["neb_end_point"], "other_bands'_tops_eV": ["3.28", "5.02 (unfinished)", "4.66 (unfinished)"], "moved_with_spin": false, "rise_in_the_cell's_pressure_from_start_to_top_GPa": 1.22}}, {"cell": 2, "solution_energy_eV": {"r²SCAN": -0.55, "PBEsol": -0.5, "RPBE": -0.19}, "barrier_eV": {"r²SCAN": 0.41, "PBEsol": 0.41, "RPBE": 0.35}, "top_over_the_element_eV": {"r²SCAN": -0.14, "PBEsol": -0.09, "RPBE": 0.16}, "end_over_start_eV": {"r²SCAN": 0.28, "PBEsol": 0.31, "RPBE": 0.23}, "log10_of_the_hop's_rate_per_s": {"100 °C": {"r²SCAN": 7.3, "PBEsol": 7.4, "RPBE": 8.1, "spread": 0.8}, "400 °C": {"r²SCAN": 10.0, "PBEsol": 10.1, "RPBE": 10.5, "spread": 0.5}}, "in_r²SCAN": {"start's_distance_from_the_void_Å": 0.2, "at_the_start": {"neighbours": {"Ti": {"count": 7, "shortest_Å": 2.28, "mean_Å": 2.51}}, "charge_e": -1.54, "volume_Å³": 20.0, "moment_μB": 0.0, "atoms_near": "Ti 1.30 -0.83 -1.68; Ti -1.08 1.24 1.63; Ti -1.66 0.18 -1.69; Ti 1.44 -1.14 1.59; Ti -1.83 -1.45 0.89; Ti 0.14 2.35 -1.04; N -2.66 0.40 0.37; N 1.87 -2.14 -0.20; N -1.08 2.82 0.48; N 1.75 1.12 -2.25; N -0.28 -0.88 -2.92; Ti 2.70 1.42 -0.46; N 0.51 0.85 2.96; N 2.90 0.30 1.21; N 1.65 2.90 0.55; N -1.30 2.00 -2.40"}, "host_atoms_displaced_over_1_Å_at_the_start": {"N": 6, "Ti": 2}, "rise_in_the_cell's_pressure_on_insertion_GPa": 2.24, "estimated_change_at_a_relaxed_volume_eV": {"solution_energy": -0.1, "barrier": -0.04}, "at_the_top": {"neighbours": {"Ti": {"count": 6, "shortest_Å": 2.28, "mean_Å": 2.6}}, "charge_e": -1.38, "volume_Å³": 21.7, "moment_μB": 0.0, "atoms_near": "Ti -1.89 0.12 1.27; Ti 1.70 0.87 -1.28; N 2.41 -0.52 0.12; Ti -1.13 1.68 -1.50; Ti 1.86 0.52 1.82; N -2.19 -1.75 0.25; Ti 0.29 -1.33 -2.52; N 0.28 0.80 -2.75; N -2.09 2.00 0.52; Ti 1.65 -2.33 0.82; Ti -0.81 -3.08 -0.31; Ti -0.58 2.61 1.76; N 1.20 -2.83 -1.05; Ti -2.59 -1.34 -1.79; N 0.02 -3.05 1.58"}, "moving_most_across_the_top": "the guest", "at_the_end": {"neighbours": {"Ti": {"count": 7, "shortest_Å": 2.3, "mean_Å": 2.59}}, "charge_e": -1.33, "volume_Å³": 19.9, "moment_μB": 0.0}, "jump_Å": 2.14, "neighbours_left_behind": 4, "other_atoms_that_moved_over_1_Å": [], "band": [[0.0, 0.0], [0.0, 0.05], [0.3, -0.04], [0.4, 0.05], [0.7, 0.16], [1.2, 0.34], [1.6], [2.0, 0.42], [2.1, 0.37]], "band's_warnings": ["neb_end_point"], "other_bands'_tops_eV": ["0.53", "1.26 (unfinished)", "1.29 (unfinished)", "2.51 (unfinished)"], "moved_with_spin": false, "rise_in_the_cell's_pressure_from_start_to_top_GPa": 0.38}}], "run_times": ["a search for paths on the learned potential PET-MAD-S 1.6 (121 atoms): 5,282 s on 16 vCPUs (AMD EPYC).", "r²SCAN relaxations and elastic bands in our DFT code, for a guest in a void, 9 runs (121 atoms): 21 to 93 s each on one H100.", "searches for saddles and their ends with a learned potential, and not DFT, 4 runs (121 atoms): 69 to 122 s each on one shared H100.", "searches for lower electronic states, and single points in r²SCAN, PBEsol and RPBE, in our DFT code, 4 runs (121 atoms): 88 to 122 s each on one H100.", "a search for paths on the learned potential PET-MAD-S 1.6 (121 atoms): 2,721 s on 4 vCPUs (AMD EPYC).", "r²SCAN relaxation of an element's crystal in our DFT code (4 atoms): 27 s on 8 vCPUs (AMD EPYC).", "PBEsol relaxation of an element's crystal in our DFT code (4 atoms): 21 s on 8 vCPUs (AMD EPYC).", "RPBE relaxation of an element's crystal in our DFT code (4 atoms): 36 s on 8 vCPUs (AMD EPYC).", "searches for lower electronic states, and single points in r²SCAN, PBEsol and RPBE, in our DFT code, 2 runs (120 atoms): 33 to 42 s each on one H200."]}